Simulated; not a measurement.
{"reaction": "[Ni(H₂O)₆]²⁺ + C₁₀H₈N₂ ⇌ [Ni(C₁₀H₈N₂)(H₂O)₄]²⁺ + 2 H₂O", "what": "Binding of C₁₀H₈N₂, to give Ni(II) with 1 × 2,2′-bipyridine, at a net charge of +2", "ligand": {"name": "2,2′-bipyridine", "as_a_neutral_molecule": "C₁₀H₈N₂", "SMILES_without_its_movable_protons,_and_with_its_donors_numbered": "[n:1]1ccccc1-c1cccc[n:2]1"}, "about": "An equilibrium in water at 25 °C and infinite dilution, of the sort that decides what wet etches, cleans and polishes dissolve and keep in solution. A complex here has one central atom, and is given in its lowest form found, with whatever number of bound waters that has. Ions and ligands are crossed to fill series, so many of these species would really precipitate, polymerise or react further, or form too slowly to be seen, and none of that is considered.", "series": ["Binding of C₁₀H₈N₂, to give M(II) with 1 × 2,2′-bipyridine, at a net charge of +2", "Binding of L, with a charge of 0, to give Ni(II) with 1 × L, at a net charge of +2", "Binding of C₁₀H₈N₂, to give Ni(II) with n × 2,2′-bipyridine, at a net charge of +2"], "method": {"solvent": "There are two models of the water, both inside a continuum. The fuller one gives each solute 12 explicit outer waters, beyond any that are bound to its centre. The other has no outer waters. The continuum has no hydrogen bonds, and hydrates small or highly charged ions too weakly, so without outer waters a reaction that neutralises charge is often too favourable by many powers of ten.", "structures": "The learned potential OrbMol-v2, with a cheap continuum and corrections from DFT, searched the number of bound waters, the donors, the protons' places, the shape and the conformation. The lowest forms were then relaxed in B3LYP-D4 by PySCF, in C-PCM water with SMD's radii, with def2-SVP on H to F, def2-TZVP on heavier atoms (less the main groups' f functions), and diffuse functions on N, chalcogens and halogens. They were ranked by their free energy in ωB97M-V, the main method, less 8 kJ/mol for each bound water, which is our estimate of its gain from outer waters. The lowest was given outer waters, as were any close second and any likely form with one or two more bound waters, which may last only among outer ones. The lowest of those was then taken, by that method and the potential's vibrations, or by DFT's own where those were in doubt. It's used in every method. The model with no outer waters uses the form from which that cluster was begun, which needn't be its own lowest. Except under its clusters, a species is described below as it is with no outer waters.", "outer_waters": "The learned potential searched about 250 arrangements of the outer waters on that form, and B3LYP-D4 relaxed the whole of the likeliest cluster in which the solute keeps its protons and ligands. Its vibrations are from one-sided differences of DFT's forces, less the potential's estimate of their anharmonic error. A solute X has the chemical potential of X(H₂O)₁₂, less that of (H₂O)₁₂ at a twelfth of the liquid's concentration. One minimum so stands for the liquid's many arrangements. Bound waters may come off as it relaxes, which leaves more than 12 outer ones, and those further ones are subtracted at water's own chemical potential. The solute's conformation isn't searched again among the waters, so it may keep an inner hydrogen bond that they would really open. A free ligand, or an ion with only water's ligands, usually has the mean of two or three independent searches. Any CCSD(T) value with outer waters is ωB97M-V's, plus what CCSD(T) changes in the reaction without them, in which each proton is for this counted as H₃O⁺ less H₂O. There is none if a species has another form among the waters.", "free_energies": "All methods share the terms for nuclear motion: a rigid rotor with B3LYP-D4's unscaled harmonic vibrations, from differences of its forces, with Grimme's free-rotor entropy for modes under about 100 cm⁻¹. Small imaginary wavenumbers, which waters' nearly free turns often give, count as real. The terms include the spin's multiplicity and the symmetry number, which for a complex and its clusters is that of its donors on the nearest ideal polyhedron, halved if it's chiral and its ligand isn't. A linear complex has the whole molecule's, if that is larger. Other forms, conformers and orbital degeneracy aren't counted. Solutes are at 1 mol/L, and water is the pure liquid.", "energies": "Final energies are single points by PySCF, in the def2-TZVPD basis with density fitting, in SMD's continuum of water at 25 °C, with SMD18's radii for Br and I and at least 2 Å for each metal. Elements past Kr have def2's scalar-relativistic core potentials, and there is no other relativity, no spin–orbit coupling and no counterpoise correction. The second continuum is C-PCM, with 1.2 times the van der Waals radii (1.32 Å for H, and at least 2.4 Å for metals) and no surface tensions. The values in a vacuum are on the same structures. There most ions with two or more negative charges don't bind their last electrons, which only the basis holds in. Open shells are unrestricted. Several fillings of the centre's open shell were tried where its levels lie close. ", "water": "With outer waters, a water molecule's chemical potential is the step from (H₂O)₁₂ to (H₂O)₁₃, by the means of about 16 searches of each. Without them, it's that of one molecule in the continuum, at 55.34 mol/L.", "properties": "Charges, spins and Wiberg's bond orders are of ωB97M-V's orbitals in SMD, in intrinsic atomic orbitals that are built on the free atoms' Hartree–Fock orbitals. The frontier levels are that calculation's too, where the lowest empty one is often a diffuse state, and the dipole is about the centre of mass.", "tests": "Of 464 species that were searched again with twice the starts, 13 came out over 14 kJ/mol lower with outer waters, which is 2.5 powers of ten in a constant, and 13 as much higher. The largest fall was 25 kJ/mol. Of 925 searches of outer waters on ions that had several, 1 ended over 25 kJ/mol above their middle one, or the lower of two. Such a stray is left out, but wouldn't be noticed in a complex with a ligand, which nearly always has only one. In 189 reactions with no outer waters, ωB97M-V/def2-QZVPPD was 2.9 kJ/mol from the main method on average (4.2% of their free energies' mean size). In 189 reactions with no outer waters, ωB97M-V by Psi4 was 0.9 kJ/mol from the main method on average (1.3% of their free energies' mean size).", "runs": "The runs below include those on rival forms, whose warnings needn't apply to the forms that are used."}, "results": [{"model": "with 12 outer waters", "equation": "[Ni(H₂O)₆]²⁺ + C₁₀H₈N₂ ⇌ [Ni(C₁₀H₈N₂)(H₂O)₄]²⁺ + 2 H₂O", "known_error": "Against 553 binding constants that were measured, or follow from measured constants, ωB97M-V's values with 12 outer waters were 2.5 powers of ten off on average (50% of their mean size), with a mean error of +1.8. The other methods' average misses were: PBE0-D3(BJ) 3.3, r²SCAN-D4 2.9, CCSD(T) 2.5 (on 131). Between like-charged cases that differ only in the ion or the ligand, the 2741 changes were off by 67% of their measured mean size, and 92% of the 1754 of a power of ten or more had the right sign. Within one oxidation state, the 2708 changes were off by 67% of their measured mean size, and 92% of the 1736 of a power of ten or more had the right sign. The check of ωB97M-V, whose marks were 2 powers of ten, 50% and 85%, was missed. For the 172 with a ligand that we class, like this one, as binding by two donors, the mean error was +2.3, with a standard deviation of 1.8. For the 78 with this case's charges, the mean error was +2.4, with a standard deviation of 1.8. For the 43 with this ion, the mean error was +3.4, with a standard deviation of 2.5. For the 3 with this ligand, the mean error was +3.6.", "scatter": "Independent searches of one solute's outer waters scatter by about 6 kJ/mol, which here is a standard deviation of about 1.3 in the value.", "log₁₀ K of binding": {"ωB97M-V": 9.6, "PBE0-D3(BJ)": 12.3, "r²SCAN-D4": 11.2}, "agreement": "The 3 methods agree in sign, and span 2.7, or 28% of ωB97M-V's value. They share the structures and the model of the water, whose errors aren't in that spread."}, {"model": "with no outer waters", "equation": "[Ni(H₂O)₆]²⁺ + C₁₀H₈N₂ ⇌ [Ni(C₁₀H₈N₂)(H₂O)₄]²⁺ + 2 H₂O", "known_error": "Against 553 binding constants that were measured, or follow from measured constants, ωB97M-V's values with no outer waters were 9.3 powers of ten off on average (185% of their mean size), with a mean error of +9.3. The other methods' average misses were: PBE0-D3(BJ) 10.0, r²SCAN-D4 10.1, LC-ωPBE-D3(BJ) 10.4, CCSD(T) 9.1 (on 188). Between like-charged cases that differ only in the ion or the ligand, the 2741 changes were off by 121% of their measured mean size, and 93% of the 1754 of a power of ten or more had the right sign. Within one oxidation state, the 2708 changes were off by 120% of their measured mean size, and 93% of the 1736 of a power of ten or more had the right sign. The check of ωB97M-V, whose marks were 2 powers of ten, 50% and 85%, was missed. For the 172 with a ligand that we class, like this one, as binding by two donors, the mean error was +9.8, with a standard deviation of 4.6. For the 78 with this case's charges, the mean error was +4.3, with a standard deviation of 3.5. For the 43 with this ion, the mean error was +9.3, with a standard deviation of 5.4. For the 3 with this ligand, the mean error was +4.7.", "log₁₀ K of binding": {"ωB97M-V": 12.5, "PBE0-D3(BJ)": 14.1, "r²SCAN-D4": 14.2, "LC-ωPBE-D3(BJ)": 15.5}, "agreement": "The 4 methods agree in sign, and span 3.0, or 24% of ωB97M-V's value. They share the structures and the model of the water, whose errors aren't in that spread.", "in_another_continuum": {"ωB97M-V in C-PCM": 15.1}}], "free_energy's_parts_kJ_per_mol": {"ωB97M-V energy in a vacuum": -218.9, "ωB97M-V SMD solvation": 158.8, "B3LYP-D4 nuclear motion, with spin and symmetry": -11.3, "total with no outer waters": -71.3, "ωB97M-V change to the model with outer waters": 16.3, "total with 12 outer waters": -55.0}, "species": [{"species": "[Ni(H₂O)₆]²⁺", "spin": "triplet", "spins_tried": ["triplet"], "ωB97M-V_⟨S²⟩": 2.003, "coordination_number": 6, "shape": "octahedral", "bonds_to_the_centre": [{"donor": "H₂O", "B3LYP-D4_lengths_Å": [2.083, 2.084, 2.085, 2.086, 2.086, 2.088], "ωB97M-V_bond_orders": [0.17, 0.17, 0.17, 0.17, 0.17, 0.16]}], "ωB97M-V_charges_e": {"Ni": 1.42, "H₂O, on average": 0.1}, "ωB97M-V_spin_on_the_centre": 1.78, "most_positive_proton": {"on": "O", "ωB97M-V_charge_e": 0.436, "B3LYP-D4_bond_length_Å": 0.972}, "ωB97M-V_levels_eV": {"highest filled": -11.33, "lowest empty": 0.349}, "ωB97M-V_dipole_D": 3.65, "ωB97M-V_SMD_solvation_energy_kJ_per_mol": -916.6, "B3LYP-D4_zero_point_energy_kJ_per_mol": 390.5, "B3LYP-D4_symmetric_stretch_of_the_bonds_to_the_centre_cm⁻¹": 361, "symmetry_number": 24, "searched": {"relaxations by the learned potential": 264, "constitutions ranked by DFT": 7, "forms that DFT began to relax": 5}, "its_clusters_with_outer_waters": [{"hydrogen_bonds_given_to_the_outer_waters": 12, "hydrogen_bonds_taken_from_them": 6, "ωB97M-V_charge_on_them_e": 0.51, "B3LYP-D4_bonds_to_the_centre_Å": {"H₂O": [2.1, 2.103, 2.104, 2.112, 2.113, 2.114]}, "ωB97M-V_chemical_potential_less_that_with_no_outer_waters_kJ_per_mol": -19.2}, {"hydrogen_bonds_given_to_the_outer_waters": 12, "hydrogen_bonds_taken_from_them": 5, "ωB97M-V_charge_on_them_e": 0.55, "B3LYP-D4_bonds_to_the_centre_Å": {"H₂O": [2.098, 2.099, 2.101, 2.102, 2.119, 2.124]}, "ωB97M-V_chemical_potential_less_that_with_no_outer_waters_kJ_per_mol": -19.9}, {"hydrogen_bonds_given_to_the_outer_waters": 12, "hydrogen_bonds_taken_from_them": 5, "ωB97M-V_charge_on_them_e": 0.56, "B3LYP-D4_bonds_to_the_centre_Å": {"H₂O": [2.079, 2.094, 2.108, 2.108, 2.121, 2.14]}, "ωB97M-V_chemical_potential_less_that_with_no_outer_waters_kJ_per_mol": -19.3}]}, {"species": "C₁₀H₈N₂", "spin": "singlet", "ωB97M-V_most_negative_donor's_charge_e": -0.4, "ωB97M-V_levels_eV": {"highest filled": -8.95, "lowest empty": 0.47}, "ωB97M-V_dipole_D": 5.25, "ωB97M-V_SMD_solvation_energy_kJ_per_mol": -44.4, "B3LYP-D4_zero_point_energy_kJ_per_mol": 414.4, "symmetry_number": 2, "searched": {"relaxations by the learned potential": 176, "constitutions ranked by DFT": 1, "forms that DFT began to relax": 2}, "its_clusters_with_outer_waters": [{"hydrogen_bonds_given_to_the_outer_waters": 0, "hydrogen_bonds_taken_from_them": 2, "ωB97M-V_charge_on_them_e": -0.2, "ωB97M-V_chemical_potential_less_that_with_no_outer_waters_kJ_per_mol": 11.1}, {"hydrogen_bonds_given_to_the_outer_waters": 0, "hydrogen_bonds_taken_from_them": 2, "ωB97M-V_charge_on_them_e": -0.2, "ωB97M-V_chemical_potential_less_that_with_no_outer_waters_kJ_per_mol": 5.3}, {"hydrogen_bonds_given_to_the_outer_waters": 0, "hydrogen_bonds_taken_from_them": 2, "ωB97M-V_charge_on_them_e": -0.19, "ωB97M-V_chemical_potential_less_that_with_no_outer_waters_kJ_per_mol": 10.2}]}, {"species": "[Ni(C₁₀H₈N₂)(H₂O)₄]²⁺", "spin": "triplet", "spins_tried": ["triplet", "singlet"], "ωB97M-V_⟨S²⟩": 2.004, "coordination_number": 6, "shape": "octahedral", "opposite_each_other": ["H₂O and H₂O", "H₂O and ring N of C₁₀H₈N₂", "H₂O and ring N of C₁₀H₈N₂"], "bonds_to_the_centre": [{"donor": "ring N of C₁₀H₈N₂", "B3LYP-D4_lengths_Å": [2.054, 2.054], "ωB97M-V_bond_orders": [0.23, 0.23]}, {"donor": "H₂O", "B3LYP-D4_lengths_Å": [2.114, 2.114, 2.12, 2.121], "ωB97M-V_bond_orders": [0.15, 0.15, 0.15, 0.15]}], "ωB97M-V_charges_e": {"Ni": 1.36, "C₁₀H₈N₂": 0.26, "H₂O, on average": 0.09}, "ωB97M-V_spin_on_the_centre": 1.74, "most_positive_proton": {"on": "O", "ωB97M-V_charge_e": 0.433, "B3LYP-D4_bond_length_Å": 0.971}, "ωB97M-V_levels_eV": {"highest filled": -9.295, "lowest empty": -0.334}, "ωB97M-V_dipole_D": 6.6, "ωB97M-V_SMD_solvation_energy_kJ_per_mol": -740.5, "B3LYP-D4_zero_point_energy_kJ_per_mol": 682.1, "symmetry_number": 2, "searched": {"relaxations by the learned potential": 440, "constitutions ranked by DFT": 22, "forms that DFT began to relax": 16}, "B3LYP-D4_harmonic_wavenumbers_cm⁻¹": "79i 49i 37 54 66 90 93 107 112 130 132 139 154 159 193 196 210 251 252 283 307 323 344 368 427 428 430 456 457 468 473 482 566 569 577 600 604 651 665 671 761 761 779 784 847 923 928 1007 1008 1043 1043 1046 1049 1055 1082 1093 1122 1134 1156 1176 1299 1315 1329 1340 1360 1455 1474 1502 1532 1585 1586 1588 1590 1623 1635 1652 1664 3206 3206 3217 3218 3227 3227 3231 3243 3748 3749 3749 3751 3822 3822 3824 3826", "B3LYP-D4_atoms_Å": "Ni 0.000 0.000 0.000; N -1.087 0.339 -1.710; C -1.669 1.496 -2.046; C -2.397 1.642 -3.226; C -2.514 0.540 -4.076; C -1.904 -0.663 -3.721; C -1.191 -0.736 -2.521; C -0.508 -1.965 -2.048; C -0.506 -3.169 -2.760; C 0.170 -4.268 -2.229; C 0.825 -4.143 -1.003; C 0.778 -2.912 -0.349; N 0.130 -1.860 -0.862; H -1.545 2.325 -1.348; H -2.859 2.600 -3.466; H -3.075 0.614 -5.009; H -1.985 -1.532 -4.373; H -1.022 -3.252 -3.715; H 0.183 -5.215 -2.773; H 1.364 -4.978 -0.554; H 1.270 -2.760 0.612; O -1.755 -0.463 1.095; O 1.839 0.598 -0.872; O 1.059 -0.528 1.751; O -0.143 1.986 0.710; H 2.093 0.055 -1.636; H -2.510 -0.687 0.526; H -0.949 2.143 1.228; H 0.845 0.038 2.511; H -1.643 -1.232 1.677; H 0.588 2.237 1.297; H 2.022 -0.453 1.644; H 1.814 1.508 -1.209", "its_clusters_with_outer_waters": [{"hydrogen_bonds_given_to_the_outer_waters": 7, "hydrogen_bonds_taken_from_them": 3, "ωB97M-V_charge_on_them_e": 0.37, "B3LYP-D4_bonds_to_the_centre_Å": {"ring N of C₁₀H₈N₂": [2.059, 2.065], "H₂O": [2.099, 2.126, 2.126, 2.146]}, "ωB97M-V_chemical_potential_less_that_with_no_outer_waters_kJ_per_mol": -12.3}], "the_first_cluster's_B3LYP-D4_atoms_Å": "Ni 0.000 0.000 0.000; N -1.303 0.451 -1.530; C -1.761 1.671 -1.827; C -2.666 1.891 -2.864; C -3.099 0.795 -3.611; C -2.622 -0.477 -3.296; C -1.719 -0.621 -2.237; C -1.180 -1.932 -1.799; C -1.500 -3.143 -2.421; C -0.952 -4.326 -1.923; C -0.103 -4.273 -0.817; C 0.171 -3.028 -0.251; N -0.352 -1.898 -0.733; H -1.395 2.492 -1.211; H -3.018 2.902 -3.074; H -3.808 0.925 -4.432; H -2.956 -1.344 -3.864; H -2.166 -3.168 -3.283; H -1.191 -5.280 -2.397; H 0.344 -5.174 -0.395; H 0.828 -2.930 0.613; O -1.623 -0.197 1.359; O 1.661 0.176 -1.315; O 1.413 -0.598 1.433; O 0.305 2.026 0.639; H 2.446 -0.247 -0.937; H -2.498 -0.195 0.895; H -0.291 2.210 1.402; H 1.080 -0.861 2.332; H -1.592 -1.052 1.871; H 1.219 2.041 1.036; H 1.996 0.189 1.594; H 1.961 1.081 -1.593; O 0.464 1.252 4.867; H 0.078 1.400 5.744; H -0.215 1.568 4.216; O -1.265 1.985 2.890; H -2.064 2.502 3.069; H -1.563 1.151 2.444; O -1.414 -2.450 2.803; H -0.641 -2.135 3.335; H -2.133 -2.570 3.441; O 4.565 2.542 -0.157; H 5.222 1.875 -0.406; H 3.936 2.581 -0.917; O 2.568 2.613 -2.056; H 2.718 2.759 -3.003; H 1.908 3.297 -1.767; O 2.852 2.505 4.298; H 2.013 2.066 4.580; H 3.549 2.074 4.815; O 2.740 1.718 1.694; H 3.482 2.012 1.110; H 2.899 2.048 2.612; O 3.464 -2.484 1.455; H 4.276 -2.050 1.150; H 2.752 -1.818 1.318; O 3.179 -2.583 4.207; H 3.884 -2.072 4.631; H 3.390 -2.563 3.242; O 0.758 -1.325 3.942; H 1.627 -1.733 4.179; H 0.696 -0.452 4.397; O -4.063 -0.242 0.151; H -4.756 0.115 0.729; H -4.139 0.275 -0.668; O 0.672 4.216 -1.003; H 1.029 4.942 -0.470; H 0.453 3.503 -0.357"}], "run_times": ["a search by a learned potential (OrbMol-v2, with a cheap continuum), with single points by B3LYP-D4 in C-PCM water in PySCF, 3 runs (3 to 20 atoms): 18 to 353 s each on 8 vCPUs (AMD EPYC, Intel Xeon).", "relaxation of the likeliest forms by B3LYP-D4 in C-PCM water, in PySCF, 2 runs (19 to 20 atoms): 108 to 481 s each on 8 vCPUs (AMD EPYC).", "a search by a learned potential (OrbMol-v2, with a cheap continuum), with single points and forces by B3LYP-D4 in C-PCM water in PySCF (19 atoms): 189 s on 8 vCPUs (AMD EPYC).", "relaxation of the likeliest forms by B3LYP-D4 in C-PCM water, in PySCF (3 atoms): 17 s on 4 vCPUs (AMD EPYC).", "vibrations by B3LYP-D4 in C-PCM water, in PySCF (3 atoms): 5 s on 4 vCPUs (AMD EPYC).", "def2-TZVPD single points in PySCF, in four functionals in SMD water, and in ωB97M-V also in C-PCM and a vacuum, 7 runs (3 to 20 atoms): 11 to 558 s each on 4 vCPUs (AMD EPYC, Intel Xeon).", "vibrations by B3LYP-D4 in C-PCM water, in PySCF, 2 runs (19 to 20 atoms): 258 to 416 s each on 16 vCPUs (AMD EPYC).", "a search of outer waters by a learned potential (OrbMol-v2, with a cheap continuum), 7 runs (55 to 69 atoms): 633 to 2,097 s each on 32 vCPUs (AMD EPYC, Intel Xeon).", "relaxation with outer waters by B3LYP-D4 in C-PCM water, in PySCF, 6 runs (55 to 56 atoms): 706 to 1,260 s each on 16 vCPUs (AMD EPYC, Intel Xeon).", "vibrations with outer waters by B3LYP-D4 in C-PCM water, in PySCF, 22 runs (55 to 69 atoms): 1,627 to 4,028 s each on 32 vCPUs (AMD EPYC, Intel Xeon).", "def2-TZVPD single points in PySCF, in three functionals in SMD water, 3 runs (55 atoms): 1,381 to 1,486 s each on 16 vCPUs (AMD EPYC, Intel Xeon).", "def2-TZVPD single points in PySCF, in three functionals in SMD water, 3 runs (56 atoms): 689 to 783 s each on 32 vCPUs (AMD EPYC, Intel Xeon).", "a search by a learned potential (OrbMol-v2, with a cheap continuum), with single points and forces by B3LYP-D4 in C-PCM water in PySCF, 2 runs (36 atoms): 1,331 to 1,394 s each on 16 vCPUs (AMD EPYC).", "relaxation of the likeliest forms by B3LYP-D4 in C-PCM water, in PySCF, 2 runs (33 to 36 atoms): 1,706 to 1,974 s each on 16 vCPUs (AMD EPYC).", "def2-TZVPD single points in PySCF, in four functionals in SMD water, and in ωB97M-V also in C-PCM and a vacuum, 6 runs (27 to 33 atoms): 977 to 2,220 s each on 8 vCPUs (AMD EPYC, Intel Xeon).", "vibrations by B3LYP-D4 in C-PCM water, in PySCF (33 atoms): 2,306 s on 32 vCPUs (Intel Xeon).", "relaxation with outer waters by B3LYP-D4 in C-PCM water, in PySCF (69 atoms): 1,900 s on 32 vCPUs (AMD EPYC).", "def2-TZVPD single points in PySCF, in three functionals in SMD water (69 atoms): 1,410 s on 60 vCPUs (Intel Xeon)."]}